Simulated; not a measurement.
{"series": "Ru(EtCp)2* → Ru(EtCp)* + (EtCp)* (EtCp is ethylcyclopentadienyl, C7H9) on Ru(10-15)", "what_changes": "the layer that covers the face", "about": "These values are gathered from the members' own records, and the series may have further members that aren't given here. A pair of members is compared in the methods that have both. The methods disagree on it if two put it in opposite orders, each by more than any stated margin, and it's otherwise too close to tell if one is within that margin. Signs are counted likewise. A percentage is null where the mean size is within the margin. Agreement between methods doesn't show that they're right.", "quantities": [{"quantity": "the top above the free molecule, in eV", "methods_and_checks": ["Plane-wave PAW DFT. rev-vdW-DF2 made the structures and vibrations, from starts that learned potentials proposed, and r²SCAN+rVV10, optB88-vdW and RPBE are single points on those structures. optB88-vdW is close kin to rev-vdW-DF2, so their agreement shows little. RPBE has no dispersion, so it binds large fragments too weakly, to the slab and to each other. A star marks what is adsorbed. Energies are electronic, with no zero-point energy unless they say so. PET-MAD ran with D3 dispersion. A covered cell keeps its whole layer, and no barrier to getting through that is counted. Against 15 barriers of small molecules on Ru, Rh, Ir and NiAl, derived from measurements (three are those of functionals that match molecular beams, one of them RPBE), the mean absolute error was 0.41 eV (46% of the mean size) in rev-vdW-DF2, 0.50 (55%) in r²SCAN+rVV10, 0.35 (39%) in optB88-vdW and 0.16 (18%) in RPBE. On average rev-vdW-DF2 put the 7 from the gas 0.56 eV (77%) too low, the 5 splittings on the surface 0.29 eV (31%) too low and the 3 recombinations 0.28 eV (22%) too high. In rev-vdW-DF2, 29 differences between them of over 0.2 eV (0.87 on average) were 58% off, and 86% had the right sign. So rev-vdW-DF2 missed our pass mark (0.2 eV and 25%, with differences under 50% off and 85% right in sign). RPBE met it. Trends between faces are barely tested. No measured case had a halogen, a precursor or a large ligand, or was on Mo or a silicide. That check is of clean faces. Among spectators only two values were checked, water's binding among O on Ru and CO's barrier to burning among O on Rh (with 0.44 of a layer, against the measured 0.5), and the mean absolute error was 0.18 eV (20% of the mean size) in rev-vdW-DF2, 0.33 (37%) in r²SCAN+rVV10, 0.18 (21%) in optB88-vdW and 0.27 (30%) in RPBE. These are too few for a pass."], "members": [{"member": "none", "rev-vdW-DF2": -3.02, "r²SCAN+rVV10": -3.56, "optB88-vdW": -2.86, "RPBE": 0.29}, {"member": "(EtCp)*, 2 in the cell, or 1.2 a nm² (EtCp is ethylcyclopentadienyl, C7H9)", "note": "Its own record lists doubts.", "rev-vdW-DF2": -2.19, "r²SCAN+rVV10": -2.61, "optB88-vdW": -2.28, "RPBE": 0.66}, {"member": "CO*, 10 in the cell, or 5.9 a nm²", "note": "Its own record lists doubts.", "rev-vdW-DF2": -2.88, "r²SCAN+rVV10": -3.4, "optB88-vdW": -2.99, "RPBE": 0.96}, {"member": "NH*, 10 in the cell, or 5.9 a nm²", "note": "Its own record lists doubts. ", "rev-vdW-DF2": -0.74, "r²SCAN+rVV10": -1.09, "optB88-vdW": -0.87, "RPBE": 2.18}, {"member": "O*, 10 in the cell, or 5.9 a nm²", "note": "Its own record lists doubts. ", "rev-vdW-DF2": -1.58, "r²SCAN+rVV10": -1.8, "optB88-vdW": -1.86, "RPBE": 1.14}, {"member": "H*, 20 in the cell, or 11.8 a nm²", "note": "Its own record lists doubts.", "rev-vdW-DF2": -1.27, "r²SCAN+rVV10": -1.73, "optB88-vdW": -1.06, "RPBE": 2.06}], "agreement": {"margin": 0.05, "all methods but RPBE": {"on_each_member's_sign": {"agree": 6, "disagree": 0}, "on_each_pair's_order": {"agree": 14, "disagree": 1}}, "all methods": {"on_each_member's_sign": {"agree": 0, "disagree": 6}, "on_each_pair's_order": {"agree": 13, "disagree": 2}}, "r²SCAN+rVV10 against rev-vdW-DF2": {"on_each_member's_sign": {"agree": 6, "disagree": 0}, "on_each_pair's_order": {"agree": 15, "disagree": 0}, "mean_difference": -0.418, "mean_absolute_difference_as_percent_of_the_mean_size": 21.5, "mean_absolute_difference_in_changes_between_members_as_percent_of_their_mean_size": 12.8}, "optB88-vdW against rev-vdW-DF2": {"on_each_member's_sign": {"agree": 6, "disagree": 0}, "on_each_pair's_order": {"agree": 14, "disagree": 1}, "mean_difference": -0.04, "mean_absolute_difference_as_percent_of_the_mean_size": 8.4, "mean_absolute_difference_in_changes_between_members_as_percent_of_their_mean_size": 19.8}, "RPBE against rev-vdW-DF2": {"on_each_member's_sign": {"agree": 0, "disagree": 6}, "on_each_pair's_order": {"agree": 14, "disagree": 1}, "mean_difference": 3.16, "mean_absolute_difference_as_percent_of_the_mean_size": 162.4, "mean_absolute_difference_in_changes_between_members_as_percent_of_their_mean_size": 44.1}}}]}